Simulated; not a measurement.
{"formula": "Ca4Hf4O11", "space_group": "Pm", "property": "surface energy and band edges", "of": {"face": "(0 0 1)", "terminations": ["2 O, with CaO at 0.89 Å, 2 Hf at 1.17 Å and Ca at 1.42 Å beneath it as cut", "2 O, with CaO at 0.90 Å, 2 Hf at 1.16 Å and CaO at 1.37 Å beneath it as cut"]}, "method": {"name": "r²SCAN on a slab", "program": "dft"}, "notes": ["The cut breaks 13.5 Ca–O (2.42 to 2.66 Å) and 9.0 Hf–O (2.09 Å) bonds per nm², for the two new faces together.", "The slab's two sides differ, so its energy and stress are their means, and any pair of numbers is in the order of the terminations.", "The slab is bare and stoichiometric. A learned potential (PET-OMat) chose its cut.", "The values leave out spin–orbit coupling."], "caution": "Some of these results are doubtful; see the notes after them.", "values": {"mean_surface_energy_J_per_m2": null, "ionisation_energy_eV": null, "electron_affinity_eV": null}, "structure": {"cell": {"a": 5.575, "b": 7.962, "c": 5.728, "beta": 89.97}, "sites": [["Ca", "1a", 0, 0, 0], ["Ca", "1a", 0.4799, 0, 0.4953], ["Ca", "1b", 0.4967, 0.5, 0.5778], ["Ca", "1b", 0.9656, 0.5, 0.0968], ["Hf", "2c", 0.4896, 0.2503, 0.0442], ["Hf", "2c", 0.989, 0.2503, 0.547], ["O", "1a", 0.5932, 0, 0.0866], ["O", "1a", 0.8892, 0, 0.5868], ["O", "1b", 0.0859, 0.5, 0.5077], ["O", "2c", 0.1902, 0.1968, 0.2475], ["O", "2c", 0.293, 0.1988, 0.7482], ["O", "2c", 0.69, 0.2998, 0.344], ["O", "2c", 0.789, 0.3025, 0.8454]], "relaxed_in": "r²SCAN", "starting_structure": "a calculated one from the Open Quantum Materials Database", "slab": {"atoms": 57, "thickness_A": 17.2, "surface_cell": {"a": 5.57, "b": 7.96, "gamma": 90.0}}}, "ground_state": {"method": "r²SCAN", "program": "dft", "energy_above_hull_meV_per_atom": 68, "magnetic_order": "none"}, "notes_on_the_results": {"notes": ["Those differ slightly, which adds to the error of any difference between the runs, and can by itself fail a check.", "As cut, the slab has an electric field inside, from a polar cut or from charge that passes between its sides, and it wasn't relaxed. Another termination of this face needn't have one. Such a field tilts a slab's levels, and makes its energy depend on its thickness. So its figures are unreliable, and none is given as a value.", "The remaining notes are on the crystal's structure and ground state.", "At its size, the gap in r²SCAN is typically 20 to 40% too narrow, by our tests, and can be under half the real one."], "on_the_method": {"known_error": "None applies, since it gives no value."}}, "run_times": {"this_property": ["The learned potential PET-OMat, first guess at the structure, which DFT may not use (19 atoms): 12 s on 4 vCPUs (AMD EPYC).", "The learned potential PET-OMat, screening and relaxations of candidate slabs, 5 runs (at most 128 atoms): from 2.7 min (1 face) to 13 min (13 faces) on 16 vCPUs (AMD EPYC), summing to 28 min.", "r²SCAN single point, 26 runs: from 15 s (19 atoms, 140 k-points) to 6.2 min (114 atoms, 35 k-points, cell with vacuum) on 16 vCPUs (AMD EPYC), summing to 56 min.", "r²SCAN single point, 7 runs: from 32 s (19 atoms, 150 k-points) to 5.5 min (76 atoms, 16 k-points, cell with vacuum) on 4 vCPUs, summing to 20 min.", "r²SCAN relaxation in a fixed cell (38 atoms, 16 k-points, cell with vacuum, 7 steps): 4.7 min on 4 vCPUs (Intel Xeon Platinum 8124M).", "r²SCAN relaxation in a fixed cell, 3 runs (cell with vacuum): from 73 s (76 atoms, 9 k-points, 10 steps) to 3.0 min (114 atoms, 9 k-points, 8 steps) on 16 vCPUs, summing to 5.5 min.", "r²SCAN single point with band energies, 2 runs (cell with vacuum): 2.6 min (57 atoms, 30 k-points, bands at 38 k-points) and 6.0 min (114 atoms, 16 k-points, bands at 20 k-points) on 16 vCPUs (AMD EPYC).", "r²SCAN single point with band energies, 2 runs (19 atoms, bands at 1 k-point): 23 s (64 k-points) and 27 s (84 k-points) on 4 vCPUs (AMD EPYC).", "HSE06 single point (19 atoms, 64 k-points): 50 s on 16 vCPUs (AMD EPYC).", "HSE06 single point, 2 runs (9 k-points, cell with vacuum): 82 s (38 atoms) and 9.1 min (76 atoms) on 16 vCPUs (AMD EPYC).", "r²SCAN single point, 2 runs (95 atoms, cell with vacuum): 7.6 min (16 k-points) and 18 min (49 k-points) on 16 vCPUs (AMD EPYC).", "Together these used 38 vCPU-hours.", "These runs were for 10 cuts of its faces together."]}}